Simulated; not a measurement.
{"material": "amorphous SiO₂/largely crystalline HfO₂ with an oxide layer of 75% Sr and 25% Pr", "family": "dipole layers between amorphous silica and largely crystalline hafnia", "design": {"dopant": "Sr", "codopant": "Pr", "share": 25}, "added_cations_1e14_per_cm2": {"Pr": 1.81, "Sr": 5.44}, "method": "Learned potentials made this structure. NEP89 quenched the two films, and PET-MAD relaxed them, and then, with every mass set to 25 u, melted the middle of the stack at 5000 K, held it at 3200 K for 4.5 ps, cooled it to 1400 K in 9 ps and then to 100 K, and relaxed it. r²SCAN in our DFT code at 500 eV (PAW, Γ point, dipole correction) then relaxed it for up to 12 steps, towards 0.12 eV/Å. Atoms tagged 0 stayed where the potentials put them, and those tagged 2 moved as one body. The undoped stacks' and crystalline oxides' values were calculated beforehand in our DFT code, with the same PAW files. A threshold shift is the vacuum step of a blank, which is the same stack with a layer of HfO₂, less this stack's. The learned potential is poor for open 4f shells, so it melted La in place of Pr, and only the DFT relaxation tells the two apart. There Pr is trivalent, with its 4f electrons held in the core, so their levels are left out of the gap.", "check_against_measurements": "This method missed its check: for six elements, differences between mean shifts were 0.32 V off, where 0.25 was allowed and predicting no change gives 0.44. That supports a large change's direction, and not its size. The other quantities are unchecked. No measured shift was compared for Pr. Measured with Sr alone, in other stacks: the most negative of five caps of unknown dose (Kirsch et al., Applied Physics Letters, 2008), whose shifts were 0.25 to 0.6 V in size (Sivasubramani et al., VLSI Symposium 2007).", "limits": "There is no silicon channel, gate metal or fixed charge, and the layer was put at the interface by hand. The potentials have no explicit long-range electrostatics. PET-MAD's energies favour large dipoles more than r²SCAN's do, so it probably exaggerates differences between layers. The slab's free faces can set its gap. The melt's height is fixed by an assumed volume for each oxide, which the added thickness mostly repeats.", "note": "This is one small glass. Its step scatters from glass to glass by 0.6 to 1.2 V, depending on the layer, so only the mean of many is a prediction. A state's shares are as our DFT code divides it among the atoms, and another division would give other shares.", "caution": "Some of these results are doubtful; see the notes after them.", "zero_of_the_shifts": "The blank only adds HfO₂ to HfO₂, which should shift nothing, yet its vacuum step lies 0.26 ± 0.05 V from that of the stack with no layer, for an unknown cause. So the zero of these shifts is unsure by about that much, and those from the blank were mostly more negative than the measured ones.", "threshold_shift_of_all_cells_V": {"mean": -0.888, "standard_error": 0.077, "cells": 127, "mean_from_the_stack_with_no_layer": -0.621}, "r2SCAN": {"vacuum_step_hafnia_less_silica_eV": -0.17, "slab_gap_eV": 4.001, "highest_filled_state_shares": {"O": 0.96, "Si": 0.01, "Hf": 0.02, "Sr": 0.01, "Pr": 0.0}, "lowest_empty_state_shares": {"O": 0.67, "Si": 0.15, "Hf": 0.02, "Sr": 0.12, "Pr": 0.04}, "threshold_shift_V": -0.597, "largest_force_left_eV_per_angstrom": 0.118, "dopants": {"Pr": {"effective_coordination_number": 4.43, "oxygen_bond_angstrom": 2.335, "share_of_its_oxygens_on_Si": 0.7, "share_of_its_oxygens_on_Hf": 0.3}, "Sr": {"effective_coordination_number": 4.83, "oxygen_bond_angstrom": 2.492, "share_of_its_oxygens_on_Si": 0.6, "share_of_its_oxygens_on_Hf": 0.48}}, "Si_O_Si_bridges": 41, "oxygens_on_one_Si": 14, "O_O_bonds": 0}, "structure_from_the_learned_potentials": {"cell_angstrom": [10.5, 10.5, 29.0], "elements": "O Si Si O O Si Si O O Si O O O O O O Si Si O O O O O Si O O O O O Si O O Si Si Si O O O O O Si O Si O O Si O Si O O O O O O Si Si Si O Si O Si O O O O O Si Si Si O O O O O Hf O O O O O Hf O Hf O Hf O O O O Hf O O O O O Hf O Hf Hf O Hf O O Hf Hf O O O O Hf O O Hf O O Hf Hf O Hf Hf O Hf Hf O O O Hf O O O O Hf O Hf O O Hf Hf O O O O O O O O Sr O O O O O Sr Sr O Sr Pr Sr Sr O Pr", "tags": "10001001011011011111001100001111101001110010110010011001110010110010011122221221212122121122222112222121121211221221121211111121211221122211111111111111111111111", "positions_angstrom": [[0.768, 2.499, 10.745], [0.858, 0.258, 6.471], [0.683, 7.931, 6.123], [0.767, 7.976, 7.753], [5.356, 3.01, 11.255], [5.648, 7.048, 6.378], [1.409, 3.101, 6.536], [4.871, 6.278, 12.93], [6.904, 7.275, 5.325], [5.316, 10.136, 15.61], [10.345, 9.56, 11.975], [8.52, 2.298, 7.999], [6.656, 9.508, 14.978], [5.769, 0.546, 11.61], [2.857, 6.079, 7.843], [2.352, 10.13, 12.388], [0.983, 7.371, 14.306], [4.718, 2.832, 9.719], [9.137, 7.429, 11.004], [1.709, 8.76, 10.199], [10.346, 3.455, 6.278], [1.143, 9.414, 5.589], [9.962, 6.693, 14.393], [9.279, 9.016, 10.88], [4.306, 6.373, 5.722], [8.108, 4.556, 6.777], [7.948, 8.412, 7.41], [8.141, 2.042, 5.525], [7.88, 9.662, 11.371], [7.296, 2.423, 9.051], [8.928, 4.834, 11.437], [2.172, 4.655, 10.047], [5.303, 6.818, 11.483], [8.178, 8.204, 5.789], [6.315, 9.632, 10.989], [1.36, 10.481, 7.994], [1.685, 6.778, 5.595], [3.257, 2.195, 10.053], [6.287, 9.515, 9.377], [1.404, 7.596, 12.66], [8.206, 0.493, 6.079], [6.148, 6.028, 7.526], [6.582, 1.996, 11.767], [6.993, 0.261, 7.174], [7.662, 5.705, 15.424], [1.395, 9.024, 11.825], [1.627, 2.932, 8.123], [8.802, 3.104, 6.602], [9.863, 9.467, 9.429], [5.395, 8.51, 7.107], [6.852, 3.969, 9.028], [7.752, 2.002, 10.57], [4.093, 6.392, 10.373], [9.749, 0.4, 6.593], [2.838, 5.842, 6.249], [1.826, 3.018, 9.73], [8.334, 6.059, 10.662], [6.723, 6.301, 10.941], [6.639, 9.308, 7.842], [1.596, 1.596, 5.903], [9.181, 6.192, 15.76], [2.412, 4.269, 5.963], [5.393, 8.455, 11.565], [5.748, 1.834, 8.928], [9.667, 7.594, 5.6], [8.064, 9.692, 5.084], [3.394, 5.43, 9.244], [0.899, 9.18, 8.844], [7.376, 5.182, 8.094], [8.415, 5.988, 9.011], [7.197, 2.321, 13.177], [4.387, 4.192, 8.905], [4.616, 6.517, 22.104], [4.286, 8.267, 23.915], [3.138, 10.017, 23.489], [7.095, 4.767, 23.869], [3.508, 10.168, 18.21], [9.54, 8.27, 23.912], [7.138, 10.021, 21.91], [3.342, 1.309, 20.057], [0.474, 1.268, 22.383], [6.061, 6.629, 18.136], [5.731, 4.767, 22.391], [8.5, 8.101, 19.778], [3.141, 3.017, 23.487], [1.843, 4.773, 23.865], [0.849, 8.787, 15.018], [7.144, 6.511, 21.908], [3.581, 2.999, 18.111], [7.488, 10.018, 19.781], [4.614, 3.017, 22.096], [4.612, 10.02, 22.105], [9.865, 6.521, 22.1], [1.842, 1.268, 23.855], [9.539, 4.773, 23.916], [2.162, 10.086, 19.807], [8.82, 2.955, 18.111], [8.394, 6.518, 23.492], [5.729, 1.27, 22.394], [9.537, 1.263, 23.911], [8.392, 3.018, 23.498], [0.934, 3.055, 18.153], [1.888, 3.021, 21.903], [2.208, 2.992, 19.775], [4.717, 4.801, 18.404], [7.144, 3.018, 21.911], [6.123, 3.097, 18.256], [9.864, 3.022, 22.107], [0.771, 1.261, 20.121], [10.023, 1.242, 18.265], [9.858, 10.018, 22.094], [7.098, 8.267, 23.861], [10.126, 4.593, 18.442], [1.888, 10.015, 21.902], [1.893, 6.517, 21.903], [7.461, 3.01, 19.746], [7.168, 6.533, 19.823], [4.283, 1.272, 23.915], [4.676, 8.353, 18.507], [3.141, 6.516, 23.49], [5.501, 1.028, 16.516], [4.845, 1.293, 18.53], [2.134, 6.523, 19.771], [4.84, 4.804, 16.311], [0.736, 4.681, 20.236], [0.879, 9.87, 18.222], [0.479, 4.772, 22.388], [3.235, 8.305, 19.969], [1.845, 8.27, 23.86], [0.618, 6.488, 18.393], [0.723, 8.287, 20.266], [8.392, 10.017, 23.491], [7.095, 1.272, 23.87], [10.066, 8.304, 18.515], [5.94, 8.198, 20.276], [4.285, 4.763, 23.91], [0.478, 8.271, 22.384], [5.727, 8.269, 22.391], [9.156, 7.479, 16.802], [3.509, 6.55, 18.171], [5.971, 4.808, 20.206], [6.046, 1.361, 20.223], [8.488, 4.979, 19.584], [3.258, 4.77, 19.921], [2.081, 6.282, 14.761], [8.835, 10.0, 18.13], [2.21, 4.169, 15.978], [10.316, 1.053, 16.328], [4.126, 0.13, 14.596], [4.686, 8.75, 16.404], [8.537, 1.262, 19.923], [6.028, 9.971, 18.49], [2.11, 10.377, 16.104], [9.005, 9.672, 15.454], [2.43, 3.174, 13.754], [6.821, 3.19, 15.909], [3.478, 1.451, 12.811], [2.616, 5.327, 12.57], [9.604, 2.886, 12.295], [10.033, 4.96, 16.418], [5.546, 6.756, 15.327]]}, "structure_after_r2SCAN": {"cell_angstrom": [10.5, 10.5, 29.0], "elements": "O Si Si O O Si Si O O Si O O O O O O Si Si O O O O O Si O O O O O Si O O Si Si Si O O O O O Si O Si O O Si O Si O O O O O O Si Si Si O Si O Si O O O O O Si Si Si O O O O O Hf O O O O O Hf O Hf O Hf O O O O Hf O O O O O Hf O Hf Hf O Hf O O Hf Hf O O O O Hf O O Hf O O Hf Hf O Hf Hf O Hf Hf O O O Hf O O O O Hf O Hf O O Hf Hf O O O O O O O O Sr O O O O O Sr Sr O Sr Pr Sr Sr O Pr", "tags": "10001001011011011111001100001111101001110010110010011001110010110010011122221221212122121122222112222121121211221221121211111121211221122211111111111111111111111", "positions_angstrom": [[0.839, 2.405, 10.746], [0.858, 0.258, 6.471], [0.683, 7.931, 6.123], [0.767, 7.976, 7.753], [5.393, 2.972, 11.2], [5.648, 7.048, 6.378], [1.409, 3.101, 6.536], [4.901, 6.199, 12.776], [6.904, 7.275, 5.325], [5.412, 10.096, 15.129], [10.29, 9.464, 11.985], [8.52, 2.298, 7.999], [6.687, 9.436, 14.408], [5.808, 0.534, 11.574], [2.857, 6.079, 7.843], [2.156, 10.177, 12.54], [0.987, 7.242, 14.11], [4.764, 2.818, 9.654], [9.241, 7.325, 10.961], [1.749, 8.866, 10.196], [10.346, 3.455, 6.278], [1.143, 9.414, 5.589], [9.979, 6.58, 13.961], [9.272, 8.915, 10.855], [4.306, 6.373, 5.722], [8.108, 4.556, 6.777], [7.948, 8.412, 7.41], [8.141, 2.042, 5.525], [7.861, 9.513, 11.346], [7.313, 2.422, 9.045], [8.911, 4.718, 11.342], [2.211, 4.608, 10.012], [5.336, 6.801, 11.369], [8.178, 8.204, 5.789], [6.304, 9.598, 10.979], [1.36, 10.481, 7.994], [1.685, 6.778, 5.595], [3.302, 2.165, 9.978], [6.277, 9.53, 9.363], [1.502, 7.564, 12.516], [8.206, 0.493, 6.079], [6.148, 6.028, 7.526], [6.651, 1.968, 11.721], [6.993, 0.261, 7.174], [7.67, 5.574, 14.894], [1.37, 9.034, 11.816], [1.627, 2.932, 8.123], [8.802, 3.104, 6.602], [9.861, 9.426, 9.425], [5.395, 8.51, 7.107], [6.852, 3.969, 9.028], [7.79, 1.95, 10.523], [4.142, 6.364, 10.265], [9.749, 0.4, 6.593], [2.838, 5.842, 6.249], [1.847, 2.982, 9.714], [8.38, 5.995, 10.619], [6.781, 6.344, 10.858], [6.639, 9.308, 7.842], [1.596, 1.596, 5.903], [9.148, 6.08, 15.295], [2.412, 4.269, 5.963], [5.327, 8.434, 11.481], [5.778, 1.823, 8.866], [9.667, 7.594, 5.6], [8.064, 9.692, 5.084], [3.418, 5.385, 9.193], [0.899, 9.18, 8.844], [7.376, 5.182, 8.094], [8.452, 5.968, 8.967], [7.31, 2.293, 13.103], [4.393, 4.15, 8.815], [4.663, 6.46, 21.558], [4.333, 8.21, 23.369], [3.185, 9.96, 22.943], [7.142, 4.71, 23.323], [3.537, 10.122, 17.67], [9.586, 8.213, 23.366], [7.185, 9.964, 21.363], [3.387, 1.236, 19.554], [0.521, 1.21, 21.836], [6.102, 6.563, 17.592], [5.778, 4.71, 21.844], [8.556, 8.036, 19.208], [3.188, 2.96, 22.94], [1.89, 4.716, 23.319], [0.79, 8.59, 14.925], [7.191, 6.454, 21.361], [3.606, 2.907, 17.61], [7.55, 9.944, 19.244], [4.661, 2.96, 21.55], [4.659, 9.963, 21.558], [9.912, 6.464, 21.553], [1.888, 1.21, 23.309], [9.586, 4.716, 23.369], [2.19, 10.035, 19.264], [8.832, 2.892, 17.584], [8.441, 6.461, 22.946], [5.776, 1.213, 21.848], [9.584, 1.206, 23.364], [8.439, 2.962, 22.951], [0.948, 2.983, 17.64], [1.935, 2.964, 21.357], [2.241, 2.91, 19.255], [4.758, 4.725, 17.92], [7.191, 2.961, 21.365], [6.14, 3.034, 17.78], [9.911, 2.964, 21.561], [0.809, 1.212, 19.588], [10.056, 1.177, 17.719], [9.905, 9.961, 21.548], [7.144, 8.21, 23.315], [10.143, 4.527, 17.942], [1.935, 9.958, 21.356], [1.94, 6.46, 21.356], [7.502, 2.939, 19.232], [7.218, 6.48, 19.282], [4.33, 1.215, 23.369], [4.704, 8.303, 18.009], [3.188, 6.46, 22.944], [5.681, 0.94, 16.07], [4.894, 1.225, 18.027], [2.163, 6.471, 19.222], [4.86, 4.675, 15.857], [0.772, 4.629, 19.698], [0.899, 9.858, 17.681], [0.526, 4.715, 21.842], [3.264, 8.259, 19.447], [1.892, 8.212, 23.313], [0.654, 6.413, 17.829], [0.755, 8.23, 19.693], [8.439, 9.96, 22.945], [7.142, 1.215, 23.324], [10.117, 8.246, 17.933], [5.979, 8.112, 19.739], [4.332, 4.706, 23.364], [0.525, 8.214, 21.838], [5.774, 8.212, 21.844], [9.066, 7.349, 16.336], [3.554, 6.5, 17.653], [6.01, 4.77, 19.678], [6.105, 1.297, 19.699], [8.516, 4.908, 19.072], [3.278, 4.706, 19.384], [2.07, 6.156, 14.556], [8.862, 9.938, 17.555], [2.27, 4.043, 15.67], [10.316, 1.048, 15.759], [4.222, 0.199, 14.19], [4.762, 8.725, 15.908], [8.591, 1.188, 19.373], [6.059, 9.895, 18.01], [2.138, 10.336, 15.542], [8.99, 9.624, 14.949], [2.335, 3.14, 13.445], [6.956, 3.116, 15.495], [3.428, 1.466, 12.484], [2.684, 5.305, 12.426], [9.788, 2.928, 12.43], [9.992, 4.835, 15.922], [5.624, 6.669, 15.026]]}, "notes_on_the_results": {"known_limit": "Where our DFT code holds a lanthanide's 4f shell in the core, it uses pslibrary's PAW files with an added f projector. That projector was set by agreement with VASP, so a repeat in VASP isn't wholly independent. "}, "run_times": ["melt and quench of 2 cells with the learned potential PET-MAD, 64 runs (161 atoms): 2,069 to 5,123 s each on 4 vCPUs (AMD EPYC, Intel Xeon).", "r²SCAN relaxation in our DFT code, 127 runs (161 atoms): 134 to 1,292 s each on 16 vCPUs (AMD EPYC, Intel Xeon).", "HSE06 single point in our DFT code, 4 runs (161 atoms): 418 to 782 s each on 16 vCPUs (AMD EPYC, Intel Xeon)."]}